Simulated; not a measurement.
{"material": "amorphous SiO₂/largely crystalline HfO₂ with an oxide layer of 75% Sm and 25% Ta", "family": "dipole layers between amorphous silica and largely crystalline hafnia", "design": {"dopant": "Sm", "codopant": "Ta", "share": 25}, "added_cations_1e14_per_cm2": {"Sm": 5.44, "Ta": 1.81}, "method": "Learned potentials made this structure. NEP89 quenched the two films, and PET-MAD relaxed them, and then, with every mass set to 25 u, melted the middle of the stack at 5000 K, held it at 3200 K for 4.5 ps, cooled it to 1400 K in 9 ps and then to 100 K, and relaxed it. r²SCAN in our DFT code at 500 eV (PAW, Γ point, dipole correction) then relaxed it for up to 12 steps, towards 0.12 eV/Å. Atoms tagged 0 stayed where the potentials put them, and those tagged 2 moved as one body. The undoped stacks' and crystalline oxides' values were calculated beforehand in our DFT code, with the same PAW files. A threshold shift is the vacuum step of a blank, which is the same stack with a layer of HfO₂, less this stack's. The learned potential is poor for open 4f shells, so it melted Y in place of Sm, and only the DFT relaxation tells the two apart. There Sm is trivalent, with its 4f electrons held in the core, so their levels are left out of the gap.", "check_against_measurements": "This method missed its check: for six elements, differences between mean shifts were 0.32 V off, where 0.25 was allowed and predicting no change gives 0.44. That supports a large change's direction, and not its size. The other quantities are unchecked. No measured shift was compared for Sm.", "limits": "There is no silicon channel, gate metal or fixed charge, and the layer was put at the interface by hand. The potentials have no explicit long-range electrostatics. PET-MAD's energies favour large dipoles more than r²SCAN's do, so it probably exaggerates differences between layers. The slab's free faces can set its gap. The melt's height is fixed by an assumed volume for each oxide, which the added thickness mostly repeats.", "note": "This is one small glass. Its step scatters from glass to glass by 0.6 to 1.2 V, depending on the layer, so only the mean of many is a prediction. A state's shares are as our DFT code divides it among the atoms, and another division would give other shares.", "caution": "Some of these results are doubtful; see the notes after them.", "zero_of_the_shifts": "The blank only adds HfO₂ to HfO₂, which should shift nothing, yet its vacuum step lies 0.26 ± 0.05 V from that of the stack with no layer, for an unknown cause. So the zero of these shifts is unsure by about that much, and those from the blank were mostly more negative than the measured ones.", "threshold_shift_of_all_cells_V": {"mean": -0.351, "standard_error": 0.07, "cells": 128, "mean_from_the_stack_with_no_layer": -0.087}, "r2SCAN": {"vacuum_step_hafnia_less_silica_eV": -2.083, "slab_gap_eV": 4.008, "highest_filled_state_shares": {"O": 0.96, "Si": 0.03, "Hf": 0.0, "Sm": 0.01, "Ta": 0.0}, "lowest_empty_state_shares": {"O": 0.37, "Si": 0.0, "Hf": 0.29, "Sm": 0.01, "Ta": 0.33}, "threshold_shift_V": 0.225, "largest_force_left_eV_per_angstrom": 0.059, "dopants": {"Sm": {"effective_coordination_number": 4.76, "oxygen_bond_angstrom": 2.293, "share_of_its_oxygens_on_Si": 0.7, "share_of_its_oxygens_on_Hf": 0.2}, "Ta": {"effective_coordination_number": 5.22, "oxygen_bond_angstrom": 1.957, "share_of_its_oxygens_on_Si": 0.08, "share_of_its_oxygens_on_Hf": 0.83}}, "Si_O_Si_bridges": 40, "oxygens_on_one_Si": 16, "O_O_bonds": 0}, "structure_from_the_learned_potentials": {"cell_angstrom": [10.5, 10.5, 30.0], "elements": "O O Si O Si O O O O O Si Si O O O O O O O Si O O Si O O O O O Si O O O O Si O Si O Si O O Si O O O Si O O O Si O Si Si Si Si Si O O O O O O O O O Si Si Si Si O Si O Si Hf O O O Hf Hf O O O O O O Hf Hf O O O O O O O O O O O O O O O Hf Hf O O Hf Hf O O Hf Hf O O O Hf O O Hf Hf Hf O Hf O O O O O Hf O O Hf Hf O Hf O O O O Hf Hf O O Hf Hf Sm O O O O O Ta Sm Sm Ta O O O O O Sm Sm O Sm O O O", "tags": "0001001101111000001110110011010100000101011001001011111111001111100000001122122121212221211112212222221121111222212211221121211222112111121211121111111111111111111111", "positions_angstrom": [[3.497, 2.172, 6.526], [4.709, 10.22, 8.853], [0.591, 2.062, 8.888], [7.337, 2.535, 9.403], [2.102, 1.363, 6.536], [1.678, 7.81, 5.428], [0.862, 2.01, 10.473], [3.796, 3.622, 12.731], [9.574, 1.588, 8.544], [8.392, 0.8, 10.933], [6.965, 3.998, 9.986], [1.21, 5.322, 14.713], [0.98, 2.513, 17.058], [1.025, 2.388, 5.87], [9.637, 4.157, 6.619], [4.038, 8.484, 6.08], [7.383, 0.137, 8.495], [5.687, 0.768, 6.686], [4.888, 7.78, 10.94], [4.44, 4.748, 11.754], [10.437, 6.076, 10.453], [10.448, 8.305, 9.161], [4.605, 0.992, 9.856], [8.165, 4.469, 10.894], [1.365, 6.654, 7.808], [8.922, 6.267, 8.239], [8.251, 7.67, 10.304], [2.357, 7.77, 10.074], [2.509, 8.99, 6.186], [7.321, 9.369, 12.12], [2.26, 10.498, 5.661], [5.689, 0.792, 11.105], [4.19, 7.248, 8.457], [8.236, 1.189, 9.363], [9.948, 6.637, 5.893], [6.011, 10.142, 7.827], [7.526, 5.428, 6.199], [3.788, 7.036, 9.995], [5.747, 3.474, 6.601], [8.109, 7.926, 20.761], [4.978, 2.168, 7.14], [2.171, 8.096, 18.496], [2.729, 4.66, 14.958], [4.911, 2.234, 8.783], [9.001, 5.64, 6.747], [9.379, 7.614, 12.712], [5.216, 6.1, 6.561], [1.629, 1.094, 8.084], [1.649, 0.908, 11.373], [0.963, 3.523, 8.248], [5.41, 7.394, 12.43], [9.536, 7.01, 9.526], [2.688, 9.362, 17.557], [3.789, 3.542, 14.389], [8.058, 7.972, 11.866], [6.956, 6.905, 12.44], [4.99, 8.524, 13.489], [1.912, 1.354, 12.898], [6.573, 4.87, 8.654], [2.074, 9.091, 7.739], [6.945, 1.07, 13.36], [5.674, 4.027, 11.022], [1.036, 9.945, 11.393], [5.254, 3.966, 14.985], [7.114, 0.46, 11.892], [6.244, 4.941, 7.046], [4.938, 7.596, 7.088], [1.471, 7.997, 8.734], [6.199, 8.6, 7.361], [1.042, 6.544, 6.209], [1.518, 5.007, 5.926], [0.704, 3.779, 6.645], [9.9, 9.117, 20.44], [9.844, 5.136, 18.833], [6.361, 6.574, 22.757], [9.861, 4.051, 22.567], [6.449, 3.731, 20.52], [8.11, 5.459, 23.049], [8.106, 9.338, 24.503], [8.203, 2.6, 20.782], [6.36, 4.05, 22.565], [1.04, 5.184, 20.904], [2.86, 6.574, 22.758], [7.712, 4.071, 16.643], [4.61, 5.46, 23.049], [1.109, 0.211, 23.035], [8.113, 6.899, 24.569], [0.326, 5.179, 16.079], [9.859, 1.331, 22.749], [3.752, 8.798, 16.537], [8.099, 5.206, 20.894], [9.687, 2.464, 15.212], [4.707, 5.196, 20.843], [4.608, 9.339, 24.507], [4.61, 6.898, 24.572], [10.15, 10.288, 14.52], [6.357, 9.302, 22.553], [4.608, 4.085, 24.518], [9.86, 6.577, 22.747], [4.608, 1.643, 24.564], [9.86, 9.305, 22.551], [6.361, 8.049, 24.14], [6.294, 9.027, 20.408], [4.652, 2.711, 20.658], [2.86, 9.3, 22.553], [8.144, 6.527, 19.344], [1.018, 6.483, 19.3], [2.805, 5.355, 19.038], [6.422, 4.986, 18.862], [1.109, 5.459, 23.048], [9.86, 8.047, 24.134], [1.111, 4.085, 24.52], [1.109, 1.643, 24.566], [6.347, 10.389, 18.955], [2.86, 8.048, 24.14], [2.859, 1.326, 22.747], [4.443, 7.892, 20.334], [4.73, 1.356, 19.144], [9.86, 2.793, 24.147], [6.359, 2.792, 24.145], [1.195, 10.423, 20.789], [0.958, 1.426, 18.72], [8.108, 4.085, 24.521], [1.127, 7.851, 20.768], [2.858, 4.05, 22.564], [8.079, 10.409, 20.805], [2.853, 2.183, 19.063], [4.608, 0.21, 23.033], [1.105, 6.898, 24.569], [6.359, 1.326, 22.751], [9.794, 3.779, 20.442], [2.813, 3.771, 20.402], [8.109, 1.643, 24.567], [2.817, 9.143, 20.477], [9.856, 0.058, 19.016], [9.81, 7.66, 18.918], [9.536, 2.544, 18.66], [1.108, 9.338, 24.506], [9.754, 3.65, 16.806], [8.109, 0.213, 23.034], [6.586, 2.319, 19.061], [4.634, 6.002, 12.856], [4.75, 6.282, 19.082], [2.86, 2.792, 24.143], [3.575, 7.551, 14.896], [6.454, 7.538, 18.892], [3.629, 5.504, 10.549], [0.973, 2.704, 20.425], [2.601, 9.518, 14.139], [3.256, 0.919, 10.779], [5.814, 4.204, 16.808], [9.556, 5.348, 12.16], [3.946, 0.389, 13.269], [8.065, 1.059, 19.058], [4.85, 5.85, 17.022], [1.526, 6.914, 14.39], [3.436, 10.192, 18.762], [4.598, 10.446, 20.926], [0.506, 4.59, 13.49], [8.368, 0.827, 15.073], [1.234, 1.25, 15.172], [1.559, 10.437, 17.102], [0.672, 8.882, 13.246], [4.856, 2.805, 17.48], [3.494, 1.993, 14.78], [8.026, 0.841, 17.198]]}, "structure_after_r2SCAN": {"cell_angstrom": [10.5, 10.5, 30.0], "elements": "O O Si O Si O O O O O Si Si O O O O O O O Si O O Si O O O O O Si O O O O Si O Si O Si O O Si O O O Si O O O Si O Si Si Si Si Si O O O O O O O O O Si Si Si Si O Si O Si Hf O O O Hf Hf O O O O O O Hf Hf O O O O O O O O O O O O O O O Hf Hf O O Hf Hf O O Hf Hf O O O Hf O O Hf Hf Hf O Hf O O O O O Hf O O Hf Hf O Hf O O O O Hf Hf O O Hf Hf Sm O O O O O Ta Sm Sm Ta O O O O O Sm Sm O Sm O O O", "tags": "0001001101111000001110110011010100000101011001001011111111001111100000001122122121212221211112212222221121111222212211221121211222112111121211121111111111111111111111", "positions_angstrom": [[3.497, 2.172, 6.526], [4.709, 10.22, 8.853], [0.591, 2.062, 8.888], [7.328, 2.528, 9.406], [2.102, 1.363, 6.536], [1.678, 7.81, 5.428], [0.876, 2.082, 10.47], [3.882, 3.701, 12.758], [9.574, 1.588, 8.544], [8.416, 0.83, 10.938], [6.998, 4.008, 9.976], [1.431, 5.417, 14.678], [1.102, 2.802, 16.999], [1.025, 2.388, 5.87], [9.637, 4.157, 6.619], [4.038, 8.484, 6.08], [7.383, 0.137, 8.495], [5.687, 0.768, 6.686], [4.92, 7.821, 10.898], [4.496, 4.806, 11.742], [10.511, 6.073, 10.41], [10.448, 8.305, 9.161], [4.64, 0.997, 9.837], [8.225, 4.465, 10.853], [1.365, 6.654, 7.808], [8.922, 6.267, 8.239], [8.296, 7.639, 10.344], [2.361, 7.78, 10.077], [2.509, 8.99, 6.186], [7.502, 9.388, 12.195], [2.26, 10.498, 5.661], [5.735, 0.691, 11.05], [4.19, 7.248, 8.457], [8.236, 1.189, 9.363], [9.948, 6.637, 5.893], [6.011, 10.142, 7.827], [7.526, 5.428, 6.199], [3.798, 7.06, 9.99], [5.747, 3.474, 6.601], [8.312, 8.298, 20.663], [4.978, 2.168, 7.14], [2.445, 8.396, 18.394], [2.959, 4.841, 15.037], [4.911, 2.234, 8.783], [9.001, 5.64, 6.747], [9.446, 7.532, 12.747], [5.216, 6.1, 6.561], [1.629, 1.094, 8.084], [1.727, 1.009, 11.347], [0.963, 3.523, 8.248], [5.44, 7.453, 12.388], [9.556, 6.996, 9.522], [2.942, 9.704, 17.491], [3.966, 3.701, 14.409], [8.135, 7.935, 11.91], [6.968, 6.942, 12.453], [5.058, 8.613, 13.425], [1.98, 1.488, 12.856], [6.573, 4.87, 8.654], [2.074, 9.091, 7.739], [6.825, 1.09, 13.304], [5.72, 4.057, 11.024], [1.151, 10.035, 11.33], [5.45, 4.189, 14.92], [7.143, 0.432, 11.873], [6.244, 4.941, 7.046], [4.938, 7.596, 7.088], [1.471, 7.997, 8.734], [6.199, 8.6, 7.361], [1.042, 6.544, 6.209], [1.518, 5.007, 5.926], [0.704, 3.779, 6.645], [10.108, 9.466, 20.361], [10.033, 5.509, 18.755], [6.562, 6.952, 22.673], [10.062, 4.429, 22.484], [6.627, 4.112, 20.44], [8.312, 5.837, 22.966], [8.308, 9.716, 24.419], [8.384, 2.98, 20.748], [6.562, 4.428, 22.482], [1.238, 5.56, 20.82], [3.062, 6.951, 22.675], [7.86, 4.451, 16.561], [4.811, 5.838, 22.965], [1.31, 0.589, 22.951], [8.315, 7.277, 24.486], [0.483, 5.384, 16.007], [10.061, 1.708, 22.665], [4.039, 9.195, 16.479], [8.282, 5.59, 20.796], [9.724, 2.708, 15.152], [4.906, 5.582, 20.757], [4.809, 9.717, 24.423], [4.812, 7.276, 24.489], [10.198, 10.447, 14.484], [6.559, 9.68, 22.47], [4.81, 4.463, 24.435], [10.062, 6.954, 22.664], [4.809, 2.021, 24.48], [10.062, 9.683, 22.468], [6.562, 8.426, 24.056], [6.476, 9.381, 20.334], [4.83, 3.09, 20.588], [3.062, 9.678, 22.469], [8.344, 6.904, 19.244], [1.22, 6.837, 19.209], [3.0, 5.694, 18.946], [6.564, 5.347, 18.758], [1.31, 5.837, 22.964], [10.062, 8.425, 24.051], [1.312, 4.463, 24.436], [1.311, 2.021, 24.482], [6.531, 10.756, 18.917], [3.062, 8.426, 24.056], [3.061, 1.704, 22.664], [4.647, 8.25, 20.273], [4.913, 1.734, 19.076], [10.062, 3.17, 24.064], [6.561, 3.17, 24.062], [1.413, 10.797, 20.696], [1.146, 1.764, 18.675], [8.31, 4.463, 24.438], [1.337, 8.222, 20.667], [3.06, 4.427, 22.48], [8.273, 10.778, 20.748], [3.036, 2.545, 18.987], [4.81, 0.588, 22.95], [1.307, 7.276, 24.486], [6.561, 1.704, 22.668], [9.975, 4.156, 20.364], [2.996, 4.13, 20.321], [8.311, 2.021, 24.484], [3.028, 9.508, 20.406], [10.045, 0.42, 18.976], [10.02, 8.032, 18.836], [9.689, 2.91, 18.627], [1.31, 9.716, 24.422], [9.872, 3.897, 16.722], [8.311, 0.591, 22.95], [6.768, 2.693, 19.01], [4.665, 6.075, 12.822], [4.925, 6.662, 18.993], [3.061, 3.17, 24.06], [3.77, 7.626, 15.003], [6.642, 7.902, 18.808], [3.659, 5.526, 10.54], [1.157, 3.078, 20.351], [2.677, 9.677, 14.196], [3.32, 1.04, 10.769], [5.984, 4.556, 16.731], [9.732, 5.233, 12.175], [4.122, 0.516, 13.248], [8.247, 1.432, 19.049], [5.009, 6.23, 16.895], [1.702, 6.99, 14.301], [3.665, 10.541, 18.703], [4.792, 10.814, 20.858], [0.846, 4.521, 13.506], [8.38, 0.994, 15.022], [1.332, 1.458, 15.086], [1.746, 10.731, 17.11], [0.767, 8.951, 13.223], [5.04, 3.154, 17.418], [3.673, 2.165, 14.816], [8.212, 1.185, 17.204]]}, "notes_on_the_results": {"known_limit": "Where our DFT code holds a lanthanide's 4f shell in the core, it uses pslibrary's PAW files with an added f projector. That projector was set by agreement with VASP, so a repeat in VASP isn't wholly independent. "}, "run_times": ["melt and quench of 2 cells with the learned potential PET-MAD, 64 runs (166 atoms): 3,091 to 5,809 s each on 4 vCPUs (AMD EPYC, Intel Xeon).", "r²SCAN relaxation in our DFT code, 128 runs (166 atoms): 147 to 1,119 s each on 16 vCPUs (AMD EPYC, Intel Xeon).", "HSE06 single point in our DFT code, 4 runs (166 atoms): 480 to 665 s each on 16 vCPUs (AMD EPYC)."]}